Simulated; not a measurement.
{"formula": "PtCuAu2", "space_group": "P4/mmm", "property": "relaxed structure and formation energy", "method": {"name": "r²SCAN", "program": "dft", "known_error": "On alloys and other crystals with few anions or none in our tests, it missed measured formation enthalpies by 0.05 eV per atom and volumes by 1.5% on average. Its competing phases and elements may have used any of our builds. Put on one zero, their energies agreed within 0.13 meV per atom in nine of ten, but about one magnetic run in fifty ended in another state."}, "notes": ["A learned potential took the relaxation's first steps, and DFT finished it. No distortion of lower symmetry was looked for, except any that an order of spins or orbitals brings, so the crystal may be unstable against one.", "The values with spin–orbit coupling rest on a further run, with no atom moved. All the others leave it out.", "The hull is built from a list of measured and predicted phases of these elements, in the same method. Most of those were relaxed by a learned potential and then loosely by DFT, which in a few left the potential's cell as it was.", "In our tests the cohesive energies of 22 transition metals missed by 0.4 eV per atom on average, and a compound carries its elements' errors in proportion.", "The states at the Fermi level are averaged over about 0.1 eV.", "The formation energy is relative to fcc Pt, fcc Cu and fcc Au.", "Our list of phases has no other structure of this formula, so none was compared."], "values": {"formation_energy_eV_per_atom": -0.036, "energy_above_hull_meV_per_atom": 56, "cohesive_energy_eV_per_atom": 4.14, "band_gap_eV": 0.0, "states_at_fermi_level_per_eV_per_atom": 0.48, "unenhanced_sommerfeld_coefficient_mJ_per_K2_per_mol_of_atoms": 1.13, "density_g_per_cm3": 17.44, "volume_Å3_per_atom": 15.53, "magnetic_order": "none", "formation_energy_with_spin_orbit_eV_per_atom": -0.04, "band_gap_with_spin_orbit_eV": 0.0, "states_at_fermi_level_with_spin_orbit_per_eV_per_atom": 0.49, "dimensions_of_bonding": 3, "is_polar": false, "nearest_neighbours_Å": {"Cu–Au": 2.8, "Pt–Au": 2.8}, "neighbours": {"Pt": "8 Au at 2.80 Å and 4 Cu at 2.80 Å [cuboctahedron]", "Cu": "8 Au at 2.80 Å and 4 Pt at 2.80 Å [cuboctahedron]", "Au": "4 Pt at 2.80 Å, 4 Cu at 2.80 Å and 4 Au at 2.80 Å [cuboctahedron]"}, "shortest_distances_of_other_pairs_Å": {"Pt–Pt": 3.95, "Cu–Cu": 3.95}, "lowest_mixture_of_other_formulas": [{"formula": "PtCu", "space_group": "R-3m", "share_of_atoms": 0.5, "formation_energy_eV_per_atom": -0.184, "structure_is_from": "the Materials Project"}, {"formula": "Au", "share_of_atoms": 0.5}], "energy_above_that_mixture_meV_per_atom": 56}, "structure": {"cell": {"a": 3.963, "c": 3.955}, "sites": [["Pt", "1a", 0, 0, 0], ["Cu", "1c", 0.5, 0.5, 0], ["Au", "2e", 0, 0.5, 0.5]], "relaxed_in": "r²SCAN", "before_relaxation": {"source": "a calculated one from the Alexandria database", "space_group": "P4/mmm", "cell": {"a": 4.005, "c": 4.002}, "sites": [["Pt", "1a", 0, 0, 0], ["Cu", "1c", 0.5, 0.5, 0], ["Au", "2e", 0, 0.5, 0.5]]}}, "notes_on_the_results": {"notes": ["No lower state came from starting with parallel spins."]}, "run_times": {"relaxation_and_ground_state": ["The learned potential PET-MAD, first guess at the structure, which DFT may not use (4 atoms): 15 s on 4 vCPUs (Intel Xeon).", "r²SCAN single point, 4 runs (4 atoms): from 6 s (490 k-points, light settings) to 9 s (490 k-points, spin-polarised, light settings) on 4 vCPUs (AMD EPYC), summing to 30 s.", "r²SCAN relaxation (4 atoms, 588 k-points, 4 steps): 11 s on 4 vCPUs (Intel Xeon).", "r²SCAN relaxation (4 atoms, 3,380 k-points, 5 steps): 11 s on 16 vCPUs (AMD EPYC).", "r²SCAN single point with band energies (4 atoms, 686 k-points, bands at 307 k-points): 17 s on 4 vCPUs (AMD EPYC).", "r²SCAN single point with density of states (4 atoms, 2,304 k-points): 17 s on 4 vCPUs (Intel Xeon).", "r²SCAN+SOC single point with density of states (4 atoms, 2,304 k-points): 19 s on 16 vCPUs (AMD EPYC).", "Together these used 14 vCPU-minutes."]}}